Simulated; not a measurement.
{"formula": "CeAg3I8", "space_group": "R-3m", "property": "plasma frequency and Fermi velocity", "method": {"name": "r²SCAN+rVV10", "program": "The DFT code and BoltzTraP2 26.3.1", "known_error": "In our tests on 28 metals, its plasma frequencies missed the measured ones by 13% in the median and were mostly too high, most of all in the magnets Fe and FeSn, at 1.7 and 2.6 times the measured."}, "notes": ["BoltzTraP2 interpolated the bands from 366 irreducible k-points. The sums over the Fermi surface are at 300 K, without spin–orbit coupling. The plasma frequency is Drude's, unscreened. All electrons are taken to have one mean free path λ, which isn't calculated. Correlations that make electrons heavier are left out.", "These are the figures of the magnetic order that is given, and can change much with that order.", "Where Ce's 4f states lie at the Fermi level, their correlation can make the real velocity and plasma frequency far lower.", "The remaining notes are on the crystal's structure and ground state.", "r²SCAN leaves the 4f electron of trivalent Ce at the Fermi level, which can make an insulator a metal. A partly filled 4f shell has several states in r²SCAN, and a calculation can end in one that is up to 0.1 eV per atom above the lowest.", "Without a U, r²SCAN+rVV10 can turn an insulating oxide or halide with moments into a metal.", "r²SCAN+rVV10 can give a metal moments that are too large, or that the real one lacks, and can choose the wrong order."], "caution": "The crystal's structure or ground state is in some doubt; see the notes after the results.", "structure": {"cell": {"a": 8.453, "c": 20.677}, "sites": [["Ag", "9d", 0.5, 0, 0.5], ["Ce", "3b", 0, 0, 0.5], ["I", "6c", 0, 0, 0.2404], ["I", "18h", 0.1648, 0.8352, 0.5889]], "relaxed_in": "r²SCAN+rVV10", "starting_structure": "a calculated one from the Alexandria database"}, "values": {"plasma_frequency_eV": 0.88, "rms_fermi_velocity_1e5_m_per_s": 1.23, "resistivity_times_mean_free_path_1e-16_ohm_m2": 90.4, "lowest_plasma_frequency_eV": 0.78, "highest_plasma_frequency_eV": 0.92, "resistivity_times_mean_free_path_along_best_axis_1e-16_ohm_m2": 80.2, "resistivity_times_mean_free_path_along_worst_axis_1e-16_ohm_m2": 121, "spin_polarisation_of_current_percent": -94}, "ground_state": {"method": "r²SCAN+rVV10", "program": "dft", "energy_above_hull_meV_per_atom": 39, "magnetic_order": "ferromagnetic", "kind_of_order_is_decided_in_this_method": false}, "notes_on_the_results": {"notes": ["The plasma frequency is 0.92 eV in the ab plane and 0.78 along c, with a root mean square of 0.88.", "The resistivity times λ is 80.2 × 10⁻¹⁶ Ω m² in the ab plane and 121 along c, with a harmonic mean of 90.4.", "The mean plasma frequency is 0.15 eV for the majority spin and 0.87 eV for the minority spin, which add in squares. In these sums the two spins have 0.06 and 0.63 states per eV and atom, with root-mean-square velocities of 0.67 and 1.27 × 10⁵ m/s. With one relaxation time, the current's spin polarisation is 94%, in favour of the minority spin.", "The remaining notes are on the crystal's structure and ground state.", "The crystal's relaxation began in space group C2/m with 12 atoms in the primitive cell, and ended within 0.03 Å of the higher symmetry of space group R-3m.", "The magnetic order is undecided, since a rougher run with opposed spins, which are slight within the atomic spheres, ended near or below parallel spins and wasn't followed up.", "Spin–orbit coupling takes the ground state's density of states at the Fermi level from 0.75 to 0.94 per eV per atom. So large a change may come from a sharp peak, and is then unreliable.", "Spin–orbit coupling takes the ground state's largest spin moment from 0.15 to 0.04 μB."]}, "run_times": {"this_property": ["r²SCAN+rVV10 single point with band energies, 5 runs (12 atoms, 6×6×6 k-mesh, spin-polarised): from 55 s (bands at 150 k-points) to 2.3 min (bands at 320 k-points) on 16 vCPUs, summing to 7.2 min.", "BoltzTraP2, band interpolation and Boltzmann transport, 3 runs (12 atoms, 17 bands): from 4 s (57 irreducible k-points) to 5 s (366 irreducible k-points) on 4 vCPUs (AMD EPYC), summing to 13 s.", "Together these used 1.9 vCPU-hours."]}}